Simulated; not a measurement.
{"formula": "RbLiYCl5", "space_group": "C2/c", "property": "orbital make-up of the electronic states", "method": {"name": "r²SCAN+rVV10, with Löwdin's projections of the states", "program": "our DFT code", "known_error": "In our tests on 61 crystals, our DFT code and VASP agreed within 0.05 eV on a centre and 1 point on a share nine times in ten, but another choice of orbitals often changes a share by 10 to 60% of itself, and typically moves a centre by 0.1 eV, or by 0.3 for an early metal's d and 0.7 for a metal's p."}, "notes": ["Our DFT code projects the states on free atoms' orbitals, made orthogonal by Löwdin's method, and our own script averages over energy, so counts and shares are approximate.", "A shell's centre is the mean energy of the middle 80% of its filled states, over all its element's atoms, and its marks are the means around their 10% and 90% points. Its count includes its share of the bonds, so a formally empty shell has one too.", "Energies are from the valence-band top, and states are counted down to −17 eV. A shell may have gaps between its marks, so its centre is a mean and needn't be a level. Weight in a distant band can pull a mark far out, and the centre too.", "The shares of the highest filled and the lowest empty state are means over any states that are degenerate with them. Those within 0.3 eV can differ, since a flatter band nearby can outweigh that state.", "The rest of the states lies in shells that aren't named, such as most elements' outer s, or in no orbital, as between the atoms. Most metals' empty p shells aren't projected on, so their neighbours' counts and shares take in part of that weight.", "The d shell of Y is wide enough to take in part of the neighbours' states, so its weight in the filled states can be too high.", "These states are calculated without spin–orbit coupling, which would split Rb 4p.", "The remaining notes are on the crystal's structure and ground state.", "The gap of a halide in r²SCAN+rVV10 is typically 25 to 35% too narrow, by our tests."], "values": {"filled_shells": {"Rb 4p": {"electrons_per_atom": 6.0, "centre_eV": -8.07, "lower_mark_eV": -8.1, "upper_mark_eV": -8.0}, "Y 4d": {"electrons_per_atom": 1.6, "centre_eV": null, "lower_mark_eV": null, "upper_mark_eV": -0.9}, "Cl 3p": {"electrons_per_atom": 5.6, "centre_eV": -0.99, "lower_mark_eV": -2.1, "upper_mark_eV": -0.2}}, "shares_within_0.3_eV_of_the_valence_band_top_percent": {"Cl 3p": 98, "the rest": 1}, "shares_within_0.3_eV_of_the_conduction_band_bottom_percent": {"Y 4d": 86, "Cl 3p": 7, "the rest": 7}, "shares_of_the_highest_filled_state_percent": {"Cl 3p": 99, "Y 4d": 1, "the rest": 1}, "shares_of_the_lowest_empty_state_percent": {"Y 4d": 87, "Cl 3p": 5, "the rest": 8}}, "structure": {"cell": {"a": 8.616, "b": 11.894, "c": 9.748, "beta": 111.02}, "sites": [["Rb", "4e", 0, 0.3522, 0.25], ["Li", "4e", 0, 0.6877, 0.25], ["Y", "4a", 0, 0, 0], ["Cl", "4e", 0, 0.0826, 0.25], ["Cl", "8f", 0.1088, 0.1997, 0.6079], ["Cl", "8f", 0.1918, 0.4295, 0.9369]], "relaxed_in": "r²SCAN+rVV10", "starting_structure": "a calculated one from the Alexandria database"}, "ground_state": {"method": "r²SCAN+rVV10", "program": "our DFT code", "energy_above_hull_meV_per_atom": 40, "magnetic_order": "none"}, "notes_on_the_results": {"notes": ["Part of Y 4d lies far down, among the s bands, which pull its lower mark down to −13.2 eV, and can pull its centre too, which comes out at −3.19 eV, so neither is given as a value.", "The highest energy at which Rb 4p holds most of the states is −7.97 eV, and the next band begins 4.90 eV above that."]}, "run_times": {"this_property": ["Our DFT code, r²SCAN+rVV10 single point with density of states (16 atoms, 48 k-points, 486-point k-mesh for the density of states): 72 s on 16 vCPUs (Intel Xeon)."]}}